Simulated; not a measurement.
{"material": "V2GaC", "space_group": "P6_3/mmc (194)", "method": "Plane-wave PAW DFT in our DFT code, on a perfect, fully ordered crystal, which may really be disordered, or stable only at another pressure or temperature. The main method, r²SCAN, relaxed it at 0 K within its space group, and searched its primitive cell for a lower electronic or magnetic state. Its Fermi surface is in r²SCAN, PBEsol, LAK (the meta-GGA of Lebeda, Aschebrock and Kümmel), HSE06 and r²SCAN with spin–orbit coupling, all from that structure and any moments, with no further search. Spin–orbit coupling is left out unless it's named. The interpolated bands were cut into sheets at a row of energies, for a thermal mean at 295 K, and Chambers's formula was summed over the electrons' semiclassical orbits on them, without magnetic breakdown. Except in any section on phonons, the scattering isn't calculated. Every state is assumed to have either the same mean free path λ or the same relaxation time, whose size then cancels from the weak-field Hall coefficient. In r²SCAN with spin–orbit coupling the sheets are the program's coarser ones, since the run with the usual ones failed. The Hall tensors for assumed scattering in r²SCAN with spin–orbit coupling, at 295 K, and any bands' parts of them, come instead from further runs, in which our own code summed the weak-field limit of Chambers's formula over the sheets' triangles, with no orbits. Those sheets were cut at the usual accuracy, though in r²SCAN with spin–orbit coupling without the program's optional refinement.", "definitions": "The Hall tensor R is that of E = (R B) × J, and is negative for electrons. Its mean is a third of its trace. The Hall density is 1/|eR|, from that mean, and counts the carriers only for a single round pocket. ρλ is the resistivity times an equal path, and its mean is that of the mean conductivity. The Hall mobility is the size of the mean R over the mean resistivity, so in an anisotropic metal it mixes directions. It's left out where the anisotropy is extreme, or puts it above the mobility for every choice of axes. The ballistic conductance is per area of the named plane. x lies along a, y in the plane of a and b, and z at right angles to both.", "tests": "Our tests, as shares of a Hall tensor's largest component (or of 0.5e-10 m³/C, if that is more), for assumed scattering: in the main method, finer meshes and sheets moved about 4,000 metals' tensors at 0 K by a median 0.3%, about one in 100 by over 10%, and the worst by 56%. Our own sum over the triangles stands in for the orbits where the usual sheets failed, where ρλ differs over tenfold between directions, or where the tensors at 0 and 295 K lie very far apart. In PBEsol, VASP with BoltzTraP2 repeated 131 cells of up to 8 atoms within a median 2.5% for equal paths and 5% for equal times, though a tenth were over about 20% off, and the worst 73%. The finer settings moved the mean transverse magnetoresistance at 100 T nm by a median 0.3% of itself and up to 20%, where it's over 0.001%. HSE06's k-mesh is twice as coarse as the others', and neither it nor the phonons' meshes were tested.", "lab_check": "Our Hall coefficients missed their lab check, which was fixed beforehand for equal paths. In 15 nonmagnetic compounds at room temperature, two of them silicides and none an aluminide, the main method's differed from the measured ones by a median 59%, with one sign wrong, and 5 of 14 elements' signs were wrong too. For equal times the compounds' differed by 57%, with no sign wrong. With the phonons' own scattering they differed by 39%, with no sign wrong, in the 14 that gave a value. Most of the measurements are of films or were read off figures, and three doubtful ones were left out. Other studies of three of our worst misses, which we looked for only afterwards, differ from those used by up to tenfold and lie nearer to ours, so these figures may overstate our errors up to twofold.", "series": ["Crystals in P6_3/mmc with 2 C, 2 Ga and 4 X in the primitive cell: Hall coefficients", "Crystals in P6_3/mmc with 2 C, 4 V and 2 X in the primitive cell: Hall coefficients"], "doubts": ["Some of these results are doubtful; see the notes after them."], "with_the_phonons'_scattering": {"method": "The linearised Boltzmann equation was solved at 295 K, at each functional's own 0 K lattice and without spin–orbit coupling, with harmonic phonons and their couplings from density-functional perturbation theory. It leaves out thermal expansion, anharmonicity, defects and all other scattering. The mean free path is ρλ over the resistivity, averaged over three axes.", "by_method": {"r²SCAN": {"Hall_coefficient_1e-10_m3_C": {"field along a": -3.49, "field along c": 0.25, "mean": -2.25}, "resistivity_uohm_cm": {"along a": 17.5, "along c": 42.2, "mean": 21.7}, "mean_free_path_nm": 5.28, "Hall_mobility_cm2_V_s": 10.0, "cell_lengths_A": [2.917, 2.917, 12.785]}}, "the_resistivity's_lab_check": "This method missed its lab check. At room temperature the main method differed from the measured phonon-limited resistivities of 10 compounds by a factor of 1.6 on average (7 too low). Studies of one compound can differ by 70%. It differed from 16 less certain values, most of which include defects' resistance, by a factor of 1.9 on average (15 too low)."}, "Hall_coefficient_at_295_K_for_assumed_scattering_1e-10_m3_C": {"r²SCAN": {"equal_mean_free_paths": {"field along a": -1.86, "field along c": 0.683, "mean": -1.01}, "equal_relaxation_times": {"field along a": -3.35, "field along c": 0.033, "mean": -2.22}}, "PBEsol": {"equal_mean_free_paths": {"field along a": -2.15, "field along c": 0.508, "mean": -1.26}, "equal_relaxation_times": {"field along a": -3.44, "field along c": -0.002, "mean": -2.3}}, "LAK": {"equal_mean_free_paths": {"field along a": -1.48, "field along c": 0.857, "mean": -0.698}, "equal_relaxation_times": {"field along a": -3.28, "field along c": 0.118, "mean": -2.15}}, "HSE06": {"equal_mean_free_paths": {"field along a": -1.77, "field along c": 0.888, "mean": -0.886}, "equal_relaxation_times": {"field along a": -3.64, "field along c": 0.278, "mean": -2.33}}, "r²SCAN with spin–orbit coupling": {"equal_mean_free_paths": {"field along a": -1.81, "field along c": 0.705, "mean": -0.973}, "equal_relaxation_times": {"field along a": -3.31, "field along c": 0.112, "mean": -2.17}}}, "its_mean_for_equal_paths": {"sign": "All 5 methods with a value have it negative, though they share that assumption.", "range_across_methods_1e-10_m3_C": 0.562, "as_percent_of_their_mean_size": 58.0}, "from_that_mean": {"r²SCAN": {"sign": "as of electrons", "Hall_density_1e22_per_cm3": 6.16, "Hall_density_per_atom": 0.725, "Hall_mobility_for_each_nm_of_path_cm2_V_s": 0.859}, "PBEsol": {"sign": "as of electrons", "Hall_density_1e22_per_cm3": 4.95, "Hall_density_per_atom": 0.583, "Hall_mobility_for_each_nm_of_path_cm2_V_s": 1.07}, "LAK": {"sign": "as of electrons", "Hall_density_1e22_per_cm3": 8.94, "Hall_density_per_atom": 1.05, "Hall_mobility_for_each_nm_of_path_cm2_V_s": 0.587}, "HSE06": {"sign": "as of electrons", "Hall_density_1e22_per_cm3": 7.05, "Hall_density_per_atom": 0.83, "Hall_mobility_for_each_nm_of_path_cm2_V_s": 0.734}, "r²SCAN with spin–orbit coupling": {"sign": "as of electrons", "Hall_density_1e22_per_cm3": 6.41, "Hall_density_per_atom": 0.755, "Hall_mobility_for_each_nm_of_path_cm2_V_s": 0.819}}, "by_band_in_r²SCAN_for_equal_paths": {"about": "The bands near the Fermi level, upwards in energy, but for those with next to no part. Two that a screw axis sticks together on a face of the zone count as one.", "bands": [{"percent_of_the_conductivity": 95.5, "part_of_the_mean_Hall_coefficient_1e-10_m3_C": 0.066}, {"percent_of_the_conductivity": 4.5, "part_of_the_mean_Hall_coefficient_1e-10_m3_C": -1.08}]}, "magnetoresistance": {"about": "The rise of the resistivity in a field, in % and to no finer than 0.001, for equal paths. It depends only on the field times the path. A mean is over fields and currents along x, y and z. These values have no lab check.", "transverse_mean": {"r²SCAN": {"100 T nm": 0.95, "1000 T nm": 24.0}, "PBEsol": {"100 T nm": 0.94, "1000 T nm": 25.0}, "LAK": {"100 T nm": 0.98, "1000 T nm": 25.0}, "HSE06": {"100 T nm": 0.97, "1000 T nm": 25.0}, "r²SCAN with spin–orbit coupling": {"100 T nm": 1.3, "1000 T nm": 36.0}}, "longitudinal_mean": {"r²SCAN": {"100 T nm": 0.46, "1000 T nm": 12.0}, "PBEsol": {"100 T nm": 0.44, "1000 T nm": 12.0}, "LAK": {"100 T nm": 0.47, "1000 T nm": 11.0}, "HSE06": {"100 T nm": 0.41, "1000 T nm": 11.0}, "r²SCAN with spin–orbit coupling": {"100 T nm": 0.39, "1000 T nm": 10.0}}, "in_r²SCAN_at_100_T_nm": {"field along x": {"current along x": 0.34, "current along y": 0.48, "current along z": 1.4}, "field along y": {"current along x": 0.48, "current along y": 0.34, "current along z": 1.4}, "field along z": {"current along x": 0.92, "current along y": 0.92, "current along z": 0.69}}}, "Fermi_surface": {"r²SCAN": {"rho_lambda_1e-16_ohm_m2": {"along a": 9.9, "along c": 19.2, "mean": 11.8}, "mean_speed_1e5_m_s": 3.83, "ballistic_conductance_1e15_S_m2": {"(0001)": 0.441, "(10-10)": 0.7, "(11-20)": 0.697, "(10-11)": 0.698}}, "PBEsol": {"rho_lambda_1e-16_ohm_m2": {"along a": 10.1, "along c": 18.0, "mean": 11.8}, "mean_speed_1e5_m_s": 3.7, "ballistic_conductance_1e15_S_m2": {"(0001)": 0.455, "(10-10)": 0.688, "(11-20)": 0.69, "(10-11)": 0.687}}, "LAK": {"rho_lambda_1e-16_ohm_m2": {"along a": 9.75, "along c": 21.1, "mean": 11.9}, "mean_speed_1e5_m_s": 3.96, "ballistic_conductance_1e15_S_m2": {"(0001)": 0.419, "(10-10)": 0.708, "(11-20)": 0.701, "(10-11)": 0.703}}, "HSE06": {"rho_lambda_1e-16_ohm_m2": {"along a": 9.98, "along c": 20.8, "mean": 12.1}, "mean_speed_1e5_m_s": 4.77, "ballistic_conductance_1e15_S_m2": {"(0001)": 0.415, "(10-10)": 0.69, "(11-20)": 0.691, "(10-11)": 0.687}}, "r²SCAN with spin–orbit coupling": {"rho_lambda_1e-16_ohm_m2": {"along a": 9.92, "along c": 19.7, "mean": 11.9}, "mean_speed_1e5_m_s": 3.81, "ballistic_conductance_1e15_S_m2": {"(0001)": 0.429, "(10-10)": 0.697, "(11-20)": 0.694, "(10-11)": 0.695}}}, "at_0_K": {"Hall_coefficient_1e-10_m3_C": {"r²SCAN": {"equal_mean_free_paths": {"field along a": -1.79, "field along c": 0.556, "mean": -1.01}, "equal_relaxation_times": {"field along a": -3.19, "field along c": 0.038, "mean": -2.12}}}, "largest_change_of_a_component_with_finer_meshes_and_sheets_in_r²SCAN": {"equal_mean_free_paths": {"1e-10_m3_C": 0.002, "percent_of_the_largest_component": 0.1}, "equal_relaxation_times": {"1e-10_m3_C": 0.004, "percent_of_the_largest_component": 0.1}}}, "copper_calculated_likewise": {"Hall_coefficient_at_295_K_1e-10_m3_C": {"with_the_phonons'_scattering": {"r²SCAN": -0.399, "PBEsol": -0.389, "RPBE": -0.477}, "equal_mean_free_paths": {"r²SCAN": -0.357, "PBEsol": -0.358, "LAK": -0.35, "HSE06": -0.375}, "equal_relaxation_times": {"r²SCAN": -0.452, "PBEsol": -0.453, "LAK": -0.444, "HSE06": -0.472}}, "transverse_magnetoresistance_at_100_T_nm_percent": {"r²SCAN": 0.027, "PBEsol": 0.027, "LAK": 0.027, "HSE06": 0.028}}, "structure_in_r²SCAN": {"conventional_cell": {"lengths_A": [2.9166, 2.9166, 12.7855], "angles_deg": [90.0, 90.0, 120.0]}, "primitive_vectors_A": [[2.9166, 0.0, 0.0], [-1.4583, 2.5259, 0.0], [0.0, 0.0, 12.7855]], "fractional_sites": [["V", 0.3333, 0.6667, 0.5859], ["V", 0.6667, 0.3333, 0.0859], ["V", 0.6667, 0.3333, 0.4141], ["V", 0.3333, 0.6667, 0.9141], ["Ga", 0.3333, 0.6667, 0.25], ["Ga", 0.6667, 0.3333, 0.75], ["C", 0.0, 0.0, 0.0], ["C", 0.0, 0.0, 0.5]]}, "notes_on_the_results": {"doubts": ["In HSE06 the program warned of a possible lower state, with a gap or unpaired spins, though true metals can get that warning too. None was searched for."]}, "run_times": ["r²SCAN relaxation of the crystal, with a search for lower electronic states, in our DFT code (8 atoms): 338 s on 32 vCPUs (AMD EPYC 9755).", "r²SCAN Fermi sheets at 295 K, with their orbits in a magnetic field, in our DFT code (8 atoms): 134 s on 16 vCPUs (AMD EPYC).", "r²SCAN Fermi sheets at 0 K, with their orbits in a magnetic field, in our DFT code, 2 runs (8 atoms): 13 to 21 s each on 16 vCPUs (AMD EPYC).", "PBEsol Fermi sheets at 295 K, with their orbits in a magnetic field, in our DFT code (8 atoms): 115 s on 16 vCPUs (Intel Xeon).", "LAK Fermi sheets at 295 K, with their orbits in a magnetic field, in our DFT code (8 atoms): 116 s on 16 vCPUs (AMD EPYC).", "HSE06 Fermi sheets at 295 K, with their orbits in a magnetic field, in our DFT code (8 atoms): 132 s on 16 vCPUs (AMD EPYC).", "r²SCAN with spin–orbit coupling Fermi sheets at 295 K, with their orbits in a magnetic field, in our DFT code, in which at least one calculation stopped for want of memory: 99 s on 16 vCPUs (Intel Xeon).", "r²SCAN with spin–orbit coupling Fermi sheets at 295 K, with their orbits in a magnetic field, in our DFT code (8 atoms): 36 s on 16 vCPUs (Intel Xeon).", "r²SCAN phonons and their Hall coefficient, in our DFT code (8 atoms): 1,580 s on 32 vCPUs (Intel Xeon).", "r²SCAN with spin–orbit coupling Fermi sheets at 295 K, for the sum over their triangles, in our DFT code (8 atoms): 79 s on 16 vCPUs (Intel Xeon)."]}